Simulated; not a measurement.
{"material": "Fm-3m NbN(100) on Fm-3m TaC(100)", "family": "joints between two conductors", "design": {"substrate": "TaC", "film": "NbN", "fit": 1}, "method": "One abrupt interface between two stoichiometric slabs in vacuum, at 0 K, with the film strained to the substrate. Indices are on the axes of each space group's standard setting. Each crystal was relaxed beforehand in r²SCAN+rVV10 in VASP. The learned potential PET-MAD ranked its faces and endings, and with D3 chose the arrangement, and but for magnetic metals and some other magnets set the film's thinning and inner displacements and each slab's far face, which DFT holds as they are. r²SCAN+rVV10 in our DFT code (PAW, 480 eV, dipole correction) relaxed up to 6 Å on each side of the interface, and the same atoms of each slab alone, for up to three pairs of endings. The values are those of the pair with the highest work of separation less the cost of its two cuts, which is the potential's less what the bare slabs gain in DFT.", "check_against_measurements": {"summary": "The works were compared with published values for 30 pairs. The 6 pairs of solid elements, whose values rest on estimated surface energies, were 0.27 J/m² off (root mean square), but the 24 of a metal on a carbide, nitride or boride, mostly measured as liquid drops and then raised by 28% (the median by which the solid metals' calculated surface energies exceed their liquids' measured surface tensions), were 1.3 J/m² too high on average, and their differences hardly beat predicting none (1.15 against 1.26 J/m²). The work functions of 41 faces, nearly all of elements, were 0.31 eV off, and 0.11 eV too low on average. Works between other compounds, and the distance, are unchecked. About a fifth of the library was added after this comparison: most of its magnets, ordered alloys and semimetals, every crystal of over 24 atoms, and those with Pr, Nd or a noble gas.", "properties": {"work of separation": {"bar": "missed, with an error in a change of 1.18 J/m², against a bar of 0.45 and 1.44 for predicting no change", "least_change_taken_as_resolved": "1.45 J/m²"}, "contact potential": {"bar": "missed, with an error in a change of 0.41 eV, against a bar of 0.30 and 0.82 for predicting no change", "least_change_taken_as_resolved": "0.45 eV"}}}, "warnings": ["Nothing tests how far the two crystals would react in time, or whether this interface could be grown. Other faces, endings or oxygen contents can give very different values."], "substrate": {"formula": "TaC", "space_group": "Fm-3m", "lattice_lengths_A": [4.455, 4.455, 4.455], "face": "(100)", "cells_in_the_ending": 1, "outer_planes_before_relaxing": "TaC, TaC at 2.2 Å", "on_the_relaxed_bare_face": "each element's outermost atom lies at a depth of 0.0 Å for C and 0.2 Å for Ta", "bare_work_function_eV": 3.63}, "film": {"formula": "NbN", "space_group": "Fm-3m", "lattice_lengths_A": [4.404, 4.404, 4.404], "face": "(100)", "cells_in_the_ending": 1, "outer_planes_before_relaxing": "NbN, NbN at 2.2 Å", "on_the_relaxed_bare_face": "each element's outermost atom lies at a depth of 0.0 Å for N and 0.3 Å for Nb", "note": "The lattice lengths are the unstrained crystal's, and the bare levels the strained film's.", "bare_work_function_eV": 3.27}, "fit": "1 cell of NbN(100) on 1 of TaC(100), with [01-1] along [011], in 9.9 Å² and 24 atoms; the film is strained by +1.2% and +1.2% in the plane and −0.1% along its normal", "values": {"work_of_separation_J_per_m2": 3.56, "shortest_distance_across_A": 2.2, "contact_potential_eV": -0.36}, "standard_errors": {}, "definitions": {"work_of_separation_J_per_m2": "The energy to part the interface into two relaxed slabs, with the film still strained.", "shortest_distance_across_A": "The shortest distance between an atom of the substrate and one of the film.", "contact_potential_eV": "The film's work function less the substrate's, on the bare faces that join."}, "search": ["the learned potential PET-MAD, with D3's dispersion, relaxed 32 placings, and has a work of separation of 3.29 J/m² for this one", "TaC ends, before relaxing and in one cell of its face, in TaC, TaC at 2.2 Å", "NbN ends, before relaxing and in one cell of its face, in NbN, NbN at 2.2 Å"], "other_endings": [], "bonding": "shortest distance across 2.20 Å (N–Ta, the film's atom first); contacts within 1.17 times their covalent radii and 0.7 Å of both atoms' shortest: N–Ta 10.1 per nm² at 2.20 Å, Nb–C 10.1 per nm² at 2.26 Å", "structure": {"cell_A": [[3.15, 0.0, 0.0], [0.0, 3.15, 0.0], [0.0, 0.0, 38.4]], "symbols": "Ta C Ta C Ta C Ta C Ta C Ta C Nb N Nb N Nb N Nb N Nb N Nb N", "substrate_atoms": 12, "positions_from_the_learned_potential_A": [[1.58, 1.58, 7.2], [0.0, 0.0, 6.98], [0.0, 3.15, 9.34], [1.58, 1.58, 9.26], [1.58, 1.58, 11.51], [3.15, -0.0, 11.51], [0.0, 3.15, 13.72], [1.57, 1.57, 13.74], [1.58, 1.58, 15.99], [3.15, 0.0, 15.94], [3.15, 3.13, 18.12], [1.57, 1.56, 18.19], [0.01, 2.78, 31.15], [1.59, 1.2, 31.42], [1.59, 1.2, 29.23], [0.01, 2.78, 29.06], [0.01, 2.77, 26.9], [1.58, 1.2, 26.9], [1.58, 1.56, 24.77], [0.01, 3.14, 24.72], [0.0, 2.86, 22.52], [1.58, 1.27, 22.59], [1.58, 1.65, 20.4], [0.0, 0.07, 20.35]], "relaxed_positions_A": [[1.58, 1.58, 7.2], [0.0, 0.0, 6.98], [0.0, 3.15, 9.34], [1.58, 1.58, 9.26], [1.58, 1.58, 11.51], [3.15, 0.0, 11.51], [-0.0, 3.15, 13.77], [1.57, 1.58, 13.71], [1.57, 1.58, 15.94], [3.15, 0.0, 15.96], [3.15, 3.15, 18.12], [1.57, 1.58, 18.19], [0.0, 2.68, 31.19], [1.58, 1.11, 31.46], [1.58, 1.11, 29.27], [0.0, 2.68, 29.1], [-0.0, 2.68, 26.94], [1.57, 1.1, 26.94], [1.58, 1.56, 24.87], [0.0, 3.08, 24.7], [0.0, 2.88, 22.51], [1.58, 1.33, 22.68], [1.57, 1.62, 20.45], [-0.0, 0.04, 20.32]], "largest_force_eV_per_A": 0.062}, "run_times": ["structure search with the learned potential PET-MAD and D3 (24 atoms): 61 s on 16 vCPUs (AMD EPYC).", "r²SCAN+rVV10 relaxation of a slab in our DFT code, 3 runs (12 to 24 atoms): 16 to 108 s each on 16 vCPUs (Intel Xeon).", "r²SCAN+rVV10 single point of a slab in our DFT code, 3 runs (12 to 24 atoms): 10 to 30 s each on 16 vCPUs (AMD EPYC, Intel Xeon)."]}